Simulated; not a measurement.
{"formula": "RbCON4H", "space_group": "P-1", "property": "spin–orbit splittings at the band edges", "method": {"name": "r²SCAN with spin–orbit coupling", "program": "dft", "known_error": "In our tests on 11 semiconductors with no atom heavier than tellurium, r²SCAN's split-off energies were typically 5% under the measured ones (in Carrier and Wei, arXiv:cond-mat/0403409), while its gaps are usually too narrow, and its spin splittings have had only one test against measurement (Sakano et al., arXiv:1205.3005)."}, "notes": ["The bands, and so the gap, were made self-consistent with spin–orbit coupling, with no atom moved.", "The crystal has an inversion, which with time reversal keeps every level twofold, so no band's spins are split.", "Coordinates of k are in the reciprocal axes of the conventional cell.", "The remaining notes are on the crystal's structure and ground state.", "The gap in r²SCAN is typically 20 to 30% too narrow, by our tests."], "structure": {"cell": {"a": 4.915, "b": 7.229, "c": 7.417, "alpha": 64.48, "beta": 72.08, "gamma": 89.65}, "sites": [["Rb", "2i", 0.1151, 0.4226, 0.2714], ["C", "2i", 0.3817, 0.9154, 0.7825], ["O", "2i", 0.3362, 0.7252, 0.8359], ["N", "2i", 0.1853, 0.0505, 0.7544], ["N", "2i", 0.3093, 0.2421, 0.6971], ["N", "2i", 0.37, 0.9677, 0.2603], ["N", "2i", 0.4257, 0.7722, 0.3104], ["H", "2i", -0.0289, 0.0243, 0.7644]], "relaxed_in": "r²SCAN", "starting_structure": "a measured one from the Crystallography Open Database"}, "values": {"r²SCAN_gap_without_the_coupling_eV": 4.16, "r²SCAN_gap_with_the_coupling_eV": 4.16, "valence_top_at": "near k = (0.38, 0.04, 0.17)", "conduction_bottom_at": "zone-boundary point k = (0.5, 0, 0.5)", "valence_spin_splitting_meV": 0, "valence_spin_splitting_coefficient_α_eV_Å": 0, "conduction_spin_splitting_meV": 0, "conduction_spin_splitting_coefficient_α_eV_Å": 0}, "ground_state": {"method": "r²SCAN", "program": "dft", "energy_above_hull_meV_per_atom": 208, "magnetic_order": "none"}, "notes_on_the_results": {"notes": ["Without the coupling, neither edge is a threefold level that lies clear of the other bands, so no split-off energy is given."]}, "run_times": {"this_property": ["r²SCAN+SOC single point with band energies (16 atoms, 45 k-points, with a search for the band edges over many further k-points): 11 s on 16 vCPUs (AMD EPYC)."]}}